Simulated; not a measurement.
{"formula": "Ba2AuP2", "space_group": "C2/m", "property": "relaxed structure and formation energy", "method": {"name": "r²SCAN+rVV10", "program": "dft"}, "notes": ["A learned potential took the relaxation's first steps, and DFT finished it. No distortion of lower symmetry was looked for, except any that an order of spins or orbitals brings, so the crystal may be unstable against one.", "The values with spin–orbit coupling rest on a further run, with no atom moved. All the others leave it out.", "The hull is built from a list of measured and predicted phases of these elements, in the same method. Most of those were relaxed by a learned potential and then loosely by DFT, which in a few left the potential's cell as it was.", "In our tests the cohesive energies of 22 transition metals missed by 0.4 eV per atom on average, and a compound carries its elements' errors in proportion.", "A label such as Ba1 counts that element's sites, in the structure's order.", "The formation energy is relative to bcc Ba, fcc Au and black P (measured enthalpies usually start from red P or else from white P, which lies higher).", "Our list of phases has no other structure of this formula, so none was compared.", "Its two gaps alone don't show whether spin–orbit coupling has inverted the bands."], "caution": "Some of these results are doubtful; see the notes after them.", "structure": {"cell": {"a": 11.718, "b": 4.401, "c": 11.198, "beta": 108.88}, "sites": [["Ba", "4i", 0.0859, 0, 0.4053], ["Ba", "4i", 0.2973, 0, 0.8526], ["Au", "4i", 0.4298, 0, 0.1751], ["P", "4i", 0.0408, 0, 0.921], ["P", "4i", 0.3466, 0, 0.3554]], "relaxed_in": "r²SCAN+rVV10", "before_relaxation": {"source": "a calculated one from the Alexandria database", "space_group": "C2/m", "cell": {"a": 11.895, "b": 4.455, "c": 11.307, "beta": 108.99}, "sites": [["Ba", "4i", 0.0877, 0, 0.4058], ["Ba", "4i", 0.2969, 0, 0.8526], ["Au", "4i", 0.4296, 0, 0.1765], ["P", "4i", 0.0394, 0, 0.9207], ["P", "4i", 0.3468, 0, 0.3558]]}}, "values": {"formation_energy_eV_per_atom": -1.07, "energy_above_hull_meV_per_atom": 51, "cohesive_energy_eV_per_atom": 4.14, "band_gap_eV": 0.0, "states_at_fermi_level_per_eV_per_atom": 0.03, "unenhanced_sommerfeld_coefficient_mJ_per_K2_per_mol_of_atoms": 0.08, "density_g_per_cm3": 6.49, "volume_Å3_per_atom": 27.32, "magnetic_order": "none", "formation_energy_with_spin_orbit_eV_per_atom": -1.076, "band_gap_with_spin_orbit_eV": 0.06, "dimensions_of_bonding": 3, "is_polar": false, "nearest_neighbours_Å": {"P–P": 2.27, "Au–P": 2.51, "Ba–P": 3.25}, "neighbours": {"Ba1": "6 P at 3.28 to 3.47 Å, 1 Ba at 3.36 Å and 2 Au at 3.43 Å [distorted BaP₆ trigonal prism]", "Ba2": "7 P at 3.25 to 3.49 Å and 4 Au (1 at 3.31, 2 at 3.39 and 1 at 3.44 Å)", "Au": "3 P (1 at 2.51 and 2 at 2.52 Å) [AuP₃ trigonal plane]", "P1": "1 P at 2.27 Å, 2 Au at 2.52 Å and 6 Ba at 3.33 to 3.49 Å", "P2": "1 Au at 2.51 Å and 7 Ba at 3.25 to 3.46 Å"}, "lowest_mixture_of_other_formulas": [{"formula": "BaAuP", "space_group": "P6_3/mmc", "share_of_atoms": 0.6, "formation_energy_eV_per_atom": -1.039, "structure_is_from": "the Materials Project"}, {"formula": "Ba5P4", "space_group": "Cmce", "share_of_atoms": 0.225, "formation_energy_eV_per_atom": -1.291, "structure_is_from": "the Materials Project"}, {"formula": "Ba3P4", "space_group": "Fdd2", "share_of_atoms": 0.175, "formation_energy_eV_per_atom": -1.186, "structure_is_from": "the Materials Project"}], "energy_above_that_mixture_meV_per_atom": 51}, "notes_on_the_results": {"notes": ["The states at the Fermi level are averaged over about 0.1 eV. Its bands overlap so little that this average may be what gives it most of them, so they and the Sommerfeld coefficient are only rough.", "Through its 6 P, Ba1 shares faces with 2 Ba, edges with 9 Ba and 2 Au, and corners with 10 Ba (Ba–P–Ba 136 to 162°) and 3 Au. Through its 7 P, Ba2 shares faces with 4 Ba, edges with 7 Ba and 4 Au, and corners with 10 Ba and 4 Au. Through its 3 P, Au shares edges with 6 Ba, and corners with 7 Ba and 2 Au (Au–P–Au 122°).", "No moments survive from a start with parallel spins.", "It has no gap, as the valence and conduction bands overlap, by at least 0.03 eV.", "Its bands, in r²SCAN+rVV10, touch or overlap only slightly, and that functional can close a real gap."], "on_the_method": {"known_error": "On compounds with a large volume per atom in our tests, it missed measured formation enthalpies by 0.06 eV per atom and volumes by 1.7% on average. Its competing phases and elements may have used any of our builds. Put on one zero, their energies agreed within 0.13 meV per atom in nine of ten, but about one magnetic run in fifty ended in another state."}}, "run_times": {"relaxation_and_ground_state": ["The learned potential PET-MAD, first guess at the structure, which DFT may not use (10 atoms): 17 s on 4 vCPUs (Intel Xeon).", "r²SCAN+rVV10 single point, 2 runs (10 atoms): 23 s (36 k-points, spin-polarised) and 25 s (120 k-points, light settings) on 4 vCPUs (Intel Xeon).", "r²SCAN+rVV10 single point, 2 runs (10 atoms): 9 s (120 k-points, spin-polarised, light settings) and 14 s (400 k-points) on 16 vCPUs (Intel Xeon).", "r²SCAN+rVV10 relaxation (10 atoms, 180 k-points, 6 steps): 17 s on 16 vCPUs (Intel Xeon).", "r²SCAN+rVV10 single point with band energies, 3 runs (10 atoms, 180 k-points): from 11 s (bands at 20 k-points) to 23 s (bands at 236 k-points) on 16 vCPUs (Intel Xeon), summing to 46 s.", "r²SCAN+rVV10 single point with density of states (10 atoms, 100 k-points, 800-point k-mesh for the density of states): 25 s on 16 vCPUs (Intel Xeon).", "r²SCAN+rVV10+SOC single point with density of states (10 atoms, 100 k-points, 800-point k-mesh for the density of states): 5.2 min on 16 vCPUs (Intel Xeon).", "r²SCAN+rVV10+SOC single point with band energies, 2 runs (10 atoms, 100 k-points): 19 s (bands at 12 k-points) and 36 s (with a search for the band edges over many further k-points) on 16 vCPUs (Intel Xeon).", "Together these used 2.2 vCPU-hours."]}}